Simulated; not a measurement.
{"formula": "Sc2RuZn", "space_group": "P4/mmm", "property": "relaxed structure and formation energy", "method": {"name": "r²SCAN", "program": "dft", "known_error": "On alloys and other crystals with few anions or none in our tests, it missed measured formation enthalpies by 0.05 eV per atom and volumes by 1.5% on average. Its competing phases and elements may have used one too. Put on one zero, their energies agreed within 0.13 meV per atom in nine of ten, but about one magnetic run in fifty ended in another state."}, "notes": ["A learned potential took the relaxation's first steps, and DFT finished it. No distortion of lower symmetry was looked for, except any that an order of spins or orbitals brings, so the crystal may be unstable against one.", "The hull is built from a list of measured and predicted phases of these elements, in the same method. Most of those were relaxed by a learned potential and then loosely by DFT, which in a few left the potential's cell as it was.", "In our tests the cohesive energies of 22 transition metals missed by 0.4 eV per atom on average, and a compound carries its elements' errors in proportion.", "The states at the Fermi level are averaged over about 0.1 eV."], "caution": "Some of these results are doubtful; see the notes after them.", "structure": {"cell": {"a": 3.268, "c": 6.545}, "sites": [["Sc", "2g", 0, 0, 0.2321], ["Ru", "1c", 0.5, 0.5, 0], ["Zn", "1d", 0.5, 0.5, 0.5]], "relaxed_in": "r²SCAN", "before_relaxation": {"source": "a calculated one from the Open Quantum Materials Database", "space_group": "P4/mmm", "cell": {"a": 3.275, "c": 6.604}, "sites": [["Sc", "2g", 0, 0, 0.2312], ["Ru", "1c", 0.5, 0.5, 0], ["Zn", "1d", 0.5, 0.5, 0.5]]}}, "values": {"formation_energy_eV_per_atom": -0.562, "energy_above_hull_meV_per_atom": 0, "cohesive_energy_eV_per_atom": 4.52, "band_gap_eV": 0.0, "states_at_fermi_level_per_eV_per_atom": 0.57, "unenhanced_sommerfeld_coefficient_mJ_per_K2_per_mol_of_atoms": 1.35, "density_g_per_cm3": 6.09, "volume_Å3_per_atom": 17.47, "magnetic_order": "none", "dimensions_of_bonding": 3, "is_polar": false, "nearest_neighbours_Å": {"Sc–Ru": 2.77, "Sc–Zn": 2.9}, "neighbours": {"Sc": "4 Ru at 2.77 Å, 4 Zn at 2.90 Å and 6 Sc (1 at 3.04, 4 at 3.27 and 1 at 3.51 Å)", "Ru": "8 Sc at 2.77 Å, 4 Ru at 3.27 Å and 2 Zn at 3.27 Å", "Zn": "8 Sc at 2.90 Å, 4 Zn at 3.27 Å and 2 Ru at 3.27 Å"}, "lowest_mixture_of_other_formulas": [{"formula": "Sc3RuZn2", "space_group": "Cmmm", "share_of_atoms": 0.5, "formation_energy_eV_per_atom": -0.511, "structure_is_from": "Alexandria"}, {"formula": "Sc3Ru2Zn", "space_group": "P4/mmm", "share_of_atoms": 0.5, "formation_energy_eV_per_atom": -0.575, "structure_is_by_analogy": true}], "energy_above_that_mixture_meV_per_atom": -18}, "notes_on_the_results": {"notes": ["The formation energy is relative to hcp Sc (ferromagnetic in r²SCAN, unlike the real metal; the moments lower it by about 40 meV per atom), hcp Ru and hcp Zn.", "Learned potentials relaxed some other structures of this formula and put them higher, and DFT didn't calculate them, so one may still be lower. The nearest is in space group Fm-3m, and is estimated to lie about 35 meV per atom higher.", "The relaxed crystal is itself among the listed phases, one built by analogy with a form of Sc₂MgRu.", "No lower state came from starting with parallel or opposed spins."]}, "run_times": {"relaxation_and_ground_state": ["The learned potential PET-MAD, first guess at the structure, which DFT may not use (4 atoms): 10 s on 4 vCPUs (Intel Xeon).", "r²SCAN single point, 11 runs: from 6 s (4 atoms, 512 k-points, light settings) to 20 s (8 atoms, 256 k-points, spin-polarised, light settings) on 4 vCPUs (AMD EPYC), summing to 2.1 min.", "r²SCAN relaxation (4 atoms, 512 k-points, 5 steps): 12 s on 4 vCPUs (AMD EPYC).", "r²SCAN relaxation (4 atoms, 2,800 k-points, 6 steps): 15 s on 16 vCPUs (AMD EPYC).", "r²SCAN single point with band energies (4 atoms, 576 k-points, bands at 269 k-points): 12 s on 4 vCPUs (AMD EPYC).", "Together these used 15 vCPU-minutes."]}}